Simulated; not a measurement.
{"film": "amorphous Ga–Zn oxide (Ga:Zn = 1:2)", "defect": "an oxygen vacancy", "method": "Plane-wave PAW DFT in VASP 6.6.1, with the potentials In_d, Ga_d_GW, Zn, O and H, at 450 eV, in a periodic amorphous cell of about 72 metal atoms, made self-consistent at the one k-point (¼, ¼, ¼). Each run begins with a rough one in PBEsol, which in a charged cell gives a BRMIX warning, as it starts from neutral atoms. Every run is a single point at a structure that r²SCAN relaxed in our DFT code, in a cell that a learned potential had quenched. A defect's structure is a minimum from a search about one site. It needn't be the lowest there, nor its charge the stable one. The cell has one defect for about 100 O, and a uniform background cancels any charge. Its O are matched to the perfect film's by the least movement, which also names any vacant site, and a distance from the defect is from the nearest of that site and its H. r²SCAN and LAK are meta-GGAs, and HSE06 is a screened hybrid. A shift is a core electron's binding energy, as XPS sees it, less its element's mean in the perfect cell. An initial-state shift has no hole, and is that of the depth of r²SCAN's 1s level, for the metals too. A shift with the hole comes from the cost in total energy of taking an electron from one atom's O 1s, In 3d, Ga 2p or Zn 2p shell and out of the cell, while the valence electrons relax, without spin, and the atoms and the other core electrons are held. That cost less the 1s level's depth is set against its mean over eight O, or two atoms of that metal, drawn at random from the perfect cell, and the difference is added to the initial-state shift. A defect's cell is aligned with the perfect one on the levels of the half of the atoms that lie furthest from the defect. The atoms described are any hydroxyl's O, the nearest metal to any H on metal and, where electrons are trapped, the nearby metal or pair of metals whose spheres gain most s electrons in r²SCAN. Beside an H, those must also match the metals that hold the electrons in our DFT code. If that leaves no O or no metal, the most changed one is added, which is that within 4 Å whose 1s level the defect moves most, up or down. In, Ga and Zn count as bonded to O within 2.65, 2.35 and 2.5 Å, and to H within 2.45, 2.2 and 2.25, and H to O within 1.3.", "film's_making": "The film is modelled by 7 cubic, periodic and stoichiometric cells of 156 atoms, with no surface and no hydrogen of their own. A learned potential cooled each from a melt, at 30 K/ps from 1,900 to 700 K, at no pressure. Most compositions were cooled more slowly, but those like this one then tend to crystallise. 1 more of this film's cells was dropped for beginning to crystallise. r²SCAN relaxed the cells to zero pressure, though a cube keeps a shear stress of about 1 GPa, and aged them: it put a vacancy (neutral, and +2) or a proton at each O, or a hydride beside each metal atom, relaxed, undid that and relaxed again, and kept any form that was over 0.04 eV lower with no O–O or metal–metal bond. A wider search can still find lower ones. A sputtered or ALD film isn't made so, and its structure may differ.", "known_errors": "An initial-state shift can have the wrong sign beside a defect: in our first 450 or so defects, r²SCAN's hole added 0.4 to 1.0 eV at a hydroxyl, and took 0.3 to 1.0 eV from a metal with trapped electrons, 0.2 ± 0.1 from a hydride's metal and 0.1 ± 0.2 from an O beside a vacancy. Beside a charged defect that was alone, with no free carriers, the shifts would be roughly 0.2 eV higher for each positive charge and lower for each negative one, which can be 100% of them, and that isn't added. The few drawn atoms leave the zero of the shifts with a hole unsure by about 0.04 eV, or 8% of a shift of 0.5 eV. In five defects' cells, a cutoff of 600 eV or four k-points moved r²SCAN's shifts by at most 0.01 eV, or 2% of their mean size. Between gases, such shifts were within about 5% of those of PySCF with all electrons, though each metal had only two or three gases. No larger cell was tried, and no second code has repeated a film.", "lab_check": "Against hydroxyls' measured O 1s shifts in eight crystalline hydroxides and oxyhydroxides, r²SCAN's were 14% (0.16 eV) off on average, mostly too small, which passes our bar of 25%. LAK's and HSE06's were 12% off. In amorphous InGaZnO₄, ZnGa₂O₄ and ZnAl₂O₄, seven separations of O 1s from a metal's line, less the same in that metal's own oxide, were 92% (0.23 eV) off in r²SCAN, which misses that bar, though the sources themselves scatter by 0.1 to 0.3 eV. The shifts of metal–metal bonds in GaSe and InSe had the right sign and were 33% too small, but are too few for a test. No shift at a vacancy or a hydride was checked.", "series": "XPS shifts: oxygen vacancies in amorphous Ga–Zn oxide (Ga:Zn = 1:2)", "cell": {"name": "cell 3, site 124", "atoms_with_no_defect": "Ga24 Zn48 O84", "side_Å": 12.61, "film's_density_g/cm³": 5.14}, "charge": "0", "metals_about_the_vacant_site_in_the_perfect_film": "GaZn3", "atoms_within_4_Å_of_the_defect_or_described_below,_by_their_numbers_in_this_cell,_xyz_in_Å": "the vacant site: 0.00 0.00 0.00; Ga 17: -0.37 -0.77 -1.14; Zn 34: -1.78 -0.23 0.81; O 111: 1.41 -0.17 -1.44; O 124: 0.69 1.81 1.11; Zn 43: 2.13 1.05 -0.03; Zn 24: 0.24 0.52 2.41; O 74: 0.21 -2.69 -1.02; O 149: -1.15 -0.87 2.56; O 137: -1.14 -0.60 -2.90; O 76: -2.40 1.70 1.58; O 97: -0.08 1.94 -2.74; Ga 14: 1.34 0.84 -3.01; Zn 52: -2.40 2.69 -0.17; O 90: -2.85 1.48 -1.66; O 122: 2.68 -2.34 0.65; Ga 11: 0.79 3.51 0.42; Ga 21: 1.99 -3.04 -0.87; O 110: -3.65 -0.84 0.49; O 93: 2.34 3.06 -0.54; O 128: 3.87 0.37 0.42; O 133: 1.72 0.01 3.56", "about_this_form": ["The film doesn't go back once this defect is undone, so its changes include a lasting rearrangement."], "atoms": [{"line": "O 1s of atom 111", "is": "the most changed O within 4 Å", "neighbours_(and_how_many_O_each_metal_has)": "Ga at 1.86 Å (4 O), Ga at 1.91 Å (3 O), Zn at 1.99 Å (4 O)", "from_the_defect_Å": 2.02, "in_the_perfect_film": "Ga at 1.89 Å (4 O), Ga at 1.92 Å (4 O), Zn at 2.04 Å (4 O), Zn at 2.06 Å (4 O)", "moved_from_there_Å": 0.74, "initial-state_shift_in_r²SCAN_eV": -0.21, "of_which_the_change_from_the_perfect_film_eV": -0.95, "shift_with_the_hole_eV": {"r²SCAN": -0.36, "LAK": -0.36, "HSE06": -0.38}}, {"line": "Ga 2p of atom 17", "is": "a metal with a share of the trapped electrons", "neighbours": "O at 1.91, 1.93 and 2.00 Å; nearest metal Zn at 2.47 Å", "from_the_defect_Å": 1.42, "in_the_perfect_film": "O at 1.82, 1.87, 1.89 and 1.89 Å; nearest metal Zn at 2.89 Å", "moved_from_there_Å": 0.66, "s_electrons_gained_in_r²SCAN": 0.13, "initial-state_shift_in_r²SCAN_eV": -0.19, "of_which_the_change_from_the_perfect_film_eV": -0.7, "shift_with_the_hole_eV": {"r²SCAN": -0.66, "LAK": -0.66, "HSE06": -0.73}}, {"line": "Zn 2p of atom 34", "is": "a metal with a share of the trapped electrons", "neighbours": "O at 1.96, 2.00 and 2.17 Å; nearest metal Ga at 2.47 Å", "from_the_defect_Å": 1.97, "in_the_perfect_film": "O at 1.91, 1.93, 1.97 and 2.20 Å; nearest metal Zn at 2.62 Å", "moved_from_there_Å": 0.33, "s_electrons_gained_in_r²SCAN": 0.07, "initial-state_shift_in_r²SCAN_eV": 0.42, "of_which_the_change_from_the_perfect_film_eV": 0.13, "shift_with_the_hole_eV": {"r²SCAN": -0.2, "LAK": -0.22, "HSE06": -0.27}}], "other_atoms_within_4_Å": {"columns": "the atom (and its neighbours), its distance from the defect in Å, its initial-state shift in r²SCAN, and the change in that from the perfect film, in eV", "rows": ["O 124 (GaZn2, was Ga2Zn2) 2.23 -0.42 -0.31", "Zn 43 (4 O) 2.37 -0.21 -0.92", "Zn 24 (4 O) 2.47 -0.01 -0.44", "O 74 (Ga3) 2.88 0.30 -0.56", "O 149 (Zn4) 2.94 -0.32 -0.09", "O 137 (Ga2Zn2, was GaZn2) 3.17 -0.45 -0.54", "O 76 (GaZn3) 3.34 0.20 -0.02", "O 97 (Ga2Zn) 3.36 -0.67 -0.59", "Ga 14 (4 O) 3.39 -0.53 -0.52", "Zn 52 (4 O) 3.61 0.12 -0.18", "O 90 (Ga2Zn) 3.61 0.10 -0.42", "O 122 (Ga2Zn) 3.62 0.03 -0.08", "Ga 11 (4 O) 3.63 0.09 -0.16", "Ga 21 (4 O) 3.74 0.12 -0.17", "O 110 (GaZn3) 3.78 0.05 -0.40", "O 93 (GaZn3) 3.89 -0.12 -0.56", "O 128 (GaZn2) 3.91 -0.27 -0.23", "O 133 (Zn4) 3.95 -0.47 -0.33"]}, "initial-state_shifts_in_r²SCAN_of_the_cell's_83_O": {"mean_change_from_the_perfect_film_of_the_13_within_4_Å_eV": -0.39, "greatest_eV": {"here": 0.93, "at_the_same_sites_in_the_perfect_film": 0.91}, "number_over_+0.8_eV": {"here": 1, "at_the_same_sites_in_the_perfect_film": 3}}, "mean_seconds_for_one_hole_on_16_vCPUs,_with_the_last_two_starting_from_r²SCAN's_orbitals": {"the start in PBEsol": 226, "r²SCAN": 287, "LAK": 316, "HSE06": 2147}, "run_times": ["r²SCAN ground state, with core levels and field gradients, in VASP, 2 runs (155 to 156 atoms): 352 to 485 s each on 16 vCPUs (AMD EPYC, Intel Xeon).", "single points with a core hole in r²SCAN, then LAK, then HSE06, in VASP, 3 runs (155 atoms): 1,943 to 3,849 s each on 16 vCPUs (AMD EPYC, Intel Xeon).", "LAK ground state, with core levels and field gradients, in VASP (155 atoms): 508 s on 16 vCPUs (Intel Xeon).", "HSE06 ground state, with core levels and field gradients, in VASP (155 atoms): 2,887 s on 16 vCPUs (AMD EPYC)."]}